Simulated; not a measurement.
{"formula": "MnRhAs", "space_group": "P-62m", "property": "a calculation that gave no result", "of": {"calculation": "a search for hops in a learned potential", "settings": {"ion": "As", "by": "interstitial"}}, "method": {"name": "a search for hops in a learned potential, for the crystal as relaxed in r²SCAN", "program": "UPET 0.3.1, and the DFT code"}, "notes": ["The remaining notes are on the crystal's structure and ground state.", "r²SCAN can give a metal moments that are too large, or that the real one lacks, and can choose the wrong order.", "r²SCAN's large moments on Mn made several metals' volumes over 5% too large in our tests."], "structure": {"cell": {"a": 6.473, "c": 3.723}, "sites": [["Mn", "3f", 0.4104, 0, 0], ["Rh", "3g", 0.7466, 0, 0.5], ["As", "1a", 0, 0, 0], ["As", "2d", "1/3", "2/3", 0.5]], "relaxed_in": "r²SCAN", "starting_structure": "a measured one from the Crystallography Open Database"}, "ground_state": {"method": "r²SCAN", "program": "dft", "energy_above_hull_meV_per_atom": 0, "magnetic_order": "antiferromagnetic"}, "notes_on_the_results": {"notes": ["No barrier is given for interstitial As, since the search in the learned potential failed to reach the saddle of a hop that may decide the barrier. So DFT had no sound path to calculate. The search ran in the learned potential PET-OMat, in a supercell of 54 atoms that repeats every 9.9 Å, with the crystal's lattice held. The interstitial and its saddles were then relaxed again in a cell of 324 atoms (16.2 Å), whose energies are given. The interstitial can rest in several forms. Form A is a pair of As atoms 2.71 Å apart that share one As2 site. Form B, which is 0.04 eV higher, is a pair of As atoms 2.96 Å apart that share one As1 site (1 atom of Mn has moved 1.4 Å). Energies are counted from the interstitial's lowest form. The interstitial's lowest hops are one from form A to form A, in which 2 atoms move together, by 1.07 and 1.07 Å, with its saddle at 0.04 eV; one from form A to form B, in which 3 atoms move together, by 1.95, 1.58 and 0.83 Å, at 0.18 eV (0.38 in the smaller cell); one from form A to form A, in which 3 atoms move, but not in step, by 3.43, 0.83 and 0.83 Å, at 0.45 eV (0.71 in the smaller cell). Of 11 candidate hops, 6 were followed to a saddle, and 3 of those proved to be several hops in a row. The search dropped 3 of the 11 beforehand, for lying over about 5 eV halfway or for sliding to another resting place. As the potential relaxes them, without DFT, the hops that it followed to a saddle cross the crystal in all three directions at 0.18 eV, which fails a check and may be far off. That figure doesn't count as a value. Halfway along, and roughly relaxed by the potential in the smaller cell, one hop whose saddle wasn't reached lies at 0.01 eV. The search broke down there, so that is no result. Every barrier, place, length and energy here, but the perfect crystal's, comes from structures that the learned potential relaxed and DFT didn't. Fixed settings of the search for hops, unless a run says otherwise: BFGS relaxes the defect's forms to 0.015 eV/Å or for 150 steps, whichever comes first. Each hop is first relaxed halfway along, in up to 5 of the roomiest ways past the atoms in between. Only hops that may bear on a barrier, and a few more, get a band, by one of those ways. Another way gets one only if its middle lies below that band's top, so a lower way can be missed. A band starts with 5 to 9 images between its ends, and has springs of 1 eV/Å² and the improved tangent. FIRE moves it to 0.3 eV/Å or for 25 steps, and then, with its top image climbing and looser limits for the others, to 0.04 eV/Å or for 80 steps. A band that passes a resting place is split there. A top image that hasn't settled is then moved on its own, by BFGS. A hop is given up if its ends relax to other places, if over 0.12 eV/Å is left on its top image, or if an atom jumps over 2.2 Å between images. In a larger cell BFGS relaxes each form and saddle to 0.01 eV/Å or for 110 steps, with a saddle kept from moving along its unstable mode, or along its band if none is found. It counts as lost there if its fastest atom's distance to one of its 4 nearest neighbours changes by over 0.3 Å. Any band still running 120 minutes into the search is stopped, and so is any relaxation at 180 minutes. Fixed settings of the denser bands in PET-OMat: up to 12 hops that still have no saddle, and may decide the easiest path or the barrier that was asked for, get such bands from two starts, and keep the lower. Those have 7 to 35 images between their ends, whatever number the run has set, and springs of 5 eV/Å². FIRE moves them whole for up to 250 steps, and only then do their top images climb, by BFGS. They are given up 220 minutes into the search, and in this potential the search's other two limits on time are 180 minutes longer than usual. Within one search, any second potential only recalculates the energies, with no atom moved, and its figures aren't given here."]}, "run_times": {"this_calculation": ["The learned potential PET-OMat, relaxations and nudged elastic bands for an interstitial's hops, then single points of the smaller cell in MACE-MPA-0 (55 atoms, at least 6 paths, minima and saddles relaxed again with 325 atoms): 20 min on 16 vCPUs (AMD EPYC)."]}}